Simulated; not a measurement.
{"formula": "Ag2FeF6", "space_group": "C2/m", "property": "magnetic ordering temperature, exchange couplings and magnons", "method": {"name": "r²SCAN linear response, with a classical Monte Carlo", "program": "The DFT code and UppASD 6.0.2"}, "notes": ["The spins are turned slightly, with all the electrons free to relax, and the energy is mapped on E = −Σ J e·e over pairs of unit vectors, so a positive J favours parallel spins.", "The response leaves out the U with which the crystal was relaxed.", "The Curie–Weiss temperature is much rougher than an ordering temperature, and can have the wrong sign where couplings compete.", "A coupling's neighbours are the number of such pairs that an atom of its first site has, on average.", "The remaining notes are on the crystal's structure and ground state.", "r²SCAN+U can choose the wrong magnetic order, or give one to a crystal that really has none."], "caution": "Some of these results are doubtful; see the notes after them.", "values": {"curie_temperature_K": 232, "mean_field_temperature_K": 299, "curie_weiss_temperature_K": 299, "model_keeps_the_order": true, "magnon_bandwidth_meV": 55, "spin_wave_stiffness_meV_Å2": 199, "exchange_stiffness_pJ_per_m": 2.6, "mean_spins_with_what_they_induce_μB": {"Fe": 4.0}, "chief_couplings": [{"pair": "Fe–Fe", "distance_Å": 4.75, "neighbours": 2, "J_meV": 8.7}, {"pair": "Fe–Fe", "distance_Å": 5.47, "neighbours": 2, "J_meV": 9.4}, {"pair": "Fe–Fe", "distance_Å": 5.47, "neighbours": 4, "J_meV": 1.3}, {"pair": "Fe–Fe", "distance_Å": 6.98, "neighbours": 2, "J_meV": 11.2}, {"pair": "Fe–Fe", "distance_Å": 7.11, "neighbours": 4, "J_meV": 2.1}, {"pair": "Fe–Fe", "distance_Å": 7.37, "neighbours": 4, "J_meV": 1.5}]}, "structure": {"cell": {"a": 5.479, "b": 9.457, "c": 4.752, "beta": 94.23}, "sites": [["Ag", "4g", 0, 0.3438, 0], ["Fe", "2c", 0, 0, 0.5], ["F", "4i", 0.2789, 0, 0.2832], ["F", "8j", 0.1554, 0.1467, 0.7389]], "relaxed_in": "r²SCAN+U (U = 2.5 eV on Fe)", "starting_structure": "a calculated one, made by putting other elements into a structure from the Materials Project or the Crystallography Open Database and relaxing it with the learned potential PET-OMat"}, "ground_state": {"method": "r²SCAN+U", "program": "dft", "energy_above_hull_meV_per_atom": 39, "magnetic_order": "ferrimagnetic"}, "notes_on_the_results": {"notes": ["An oxide or a halide without a gap is often a false metal, whose couplings can be far from the real crystal's.", "In this calculation it is a metal. The moment on Ag (0.24 μB) counts as induced, and not as a spin. Induced moments are by Hirshfeld's partitioning.", "All of one atom's couplings add up to: Fe +77.3 meV. The model fades them out between 12 and 24 Å, and each sum is of the faded ones, though the chief couplings are given whole.", "In the model this order is stable against every small turn, so no spiral, canting or other order lies lower.", "The magnons are from linear spin-wave theory without anisotropy. Their stiffness is the geometric mean of three principal values that run from 110 to 440 meV Å². The higher magnons would be broadened by the electrons' spin flips.", "The response is on a k-mesh of 810 points, with a smearing of 0.1 eV.", "A metal's distant couplings converge slowly. In our test on 142 metals of up to 16 atoms, by the force theorem, a k-mesh 1.5 times as fine, with the couplings faded out by 36 Å, changed the mean-field temperature by a median 1%. It changed those stiffnesses and magnon speeds that we would give as values by a median 3%, and one in ten by over 14%, and it reversed the order's stability against small turns in 9 of the metals.", "The remaining notes are on the crystal's structure and ground state.", "Another structure of this formula, one from OQMD in space group P4_2/mnm, lies 15 meV per atom below the crystal.", "The crystal comes out as a metal with its U, which suits insulators: a U favours moments, and an order of charges or orbitals that would open a gap can be missed."]}, "run_times": {"this_property": ["r²SCAN single point (9 atoms, 120 k-points, spin-polarised, light settings): 29 s on 4 vCPUs (AMD EPYC).", "r²SCAN single point with exchange couplings (9 atoms, 810 k-points, spin-polarised): 6.1 min on 8 vCPUs (Intel Xeon).", "UppASD, classical Heisenberg Monte Carlo temperature scan with the model's ground state and spin waves (1 spin and 227 couplings per cell, supercells of some thousands of spins): 2.2 min on 2 vCPUs (AMD EPYC).", "Together these used 55 vCPU-minutes."]}}